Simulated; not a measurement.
{"formula": "Ba3Al5", "space_group": "P6_3/mmc", "property": "orbital make-up of the electronic states", "method": {"name": "r²SCAN, with Löwdin's projections of the states", "program": "our DFT code", "known_error": "In our tests on 61 crystals, our DFT code and VASP agreed within 0.05 eV on a centre and 1 point on a share nine times in ten, but another choice of orbitals often changes a share by 10 to 60% of itself, and typically moves a centre by 0.1 eV, or by 0.3 for an early metal's d and 0.7 for a metal's p."}, "notes": ["Our DFT code projects the states on free atoms' orbitals, made orthogonal by Löwdin's method, and our own script averages over energy, so counts and shares are approximate.", "A shell's centre is the mean energy of the middle 80% of its filled states, over all its element's atoms, and its marks are the means around their 10% and 90% points. Its count includes its share of the bonds, so a formally empty shell has one too.", "Energies are from the Fermi level, and states are counted down to −17 eV. A shell may have gaps between its marks, so its centre is a mean and needn't be a level. Weight in a distant band can pull a mark far out, and the centre too.", "Densities of states are of both spins, and are converged to about 5%, except beside narrow peaks and in dips. Those at the Fermi level are averaged over about 0.1 eV, so beside a steep edge they take in its tail.", "The rest of the states lies in shells that aren't named, such as most elements' outer s, or in no orbital, as between the atoms. Most metals' empty p shells aren't projected on, so their neighbours' counts and shares take in part of that weight.", "The empty d shell of Ba is projected on for the shares, and not for the counts.", "The d shell of Ba is wide enough to take in part of the neighbours' states, so its weight at the Fermi level can be too high.", "These states are calculated without spin–orbit coupling, which would split Ba 5p."], "structure": {"cell": {"a": 6.04, "c": 14.859}, "sites": [["Ba", "2a", 0, 0, 0], ["Ba", "4f", "1/3", "2/3", 0.126], ["Al", "4f", "1/3", "2/3", 0.6159], ["Al", "6h", 0.8438, 0.6876, 0.25]], "relaxed_in": "r²SCAN", "starting_structure": "a calculated one from the Materials Project"}, "values": {"filled_shells": {"Ba 5p": {"electrons_per_atom": 5.9, "centre_eV": -13.95, "lower_mark_eV": -14.7, "upper_mark_eV": -13.3}, "Al 3p": {"electrons_per_atom": 2.6, "centre_eV": -2.08, "lower_mark_eV": -6.6, "upper_mark_eV": -0.4}}, "states_at_the_fermi_level_per_eV_per_atom": 0.42, "mean_states_per_eV_per_atom_in_ranges_from_the_fermi_level": {"−1.5 to 0 eV": 0.62, "−0.3 to 0 eV": 0.59, "0 to 0.3 eV": 0.3, "0 to 1.5 eV": 0.48}, "shares_at_the_fermi_level_percent": {"Al 3p": 51, "Ba 5d": 38, "the rest": 10}, "states_at_the_fermi_level_per_eV_per_atom_of_its_element": {"Ba 5d": 0.43, "Al 3p": 0.34}}, "ground_state": {"method": "r²SCAN", "program": "our DFT code", "energy_above_hull_meV_per_atom": 4, "magnetic_order": "none"}, "notes_on_the_results": {"notes": ["Within 1.5 eV of the Fermi level the density of states, per eV and atom and averaged over about 0.1 eV, is highest (0.88) at +0.65 eV. It stays above half of that from +0.53 to +0.88 eV. Within 1.5 eV of the Fermi level it is lowest (0.23) at +0.30 eV."]}, "run_times": {"this_property": ["Our DFT code, r²SCAN single point with density of states, 2 runs (16 atoms, 147 k-points, 845-point k-mesh for the density of states): 12 to 23 s each on 16 vCPUs.", "Of these, the runs added for the analysis of the shells used 6.1 vCPU-minutes.", "Of these, the runs added for the analysis of the Fermi level used 3.2 vCPU-minutes."]}}